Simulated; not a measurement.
{"formula": "ScFeCo2", "space_group": "R-3m", "property": "plasma frequency and Fermi velocity", "method": {"name": "r²SCAN", "program": "The DFT code and BoltzTraP2 26.3.1", "known_error": "In our tests on 28 metals, its plasma frequencies missed the measured ones by 13% in the median and were mostly too high, most of all in the magnets Fe and FeSn, at 1.7 and 2.6 times the measured."}, "notes": ["BoltzTraP2 interpolated the bands from 396 irreducible k-points. The sums over the Fermi surface are at 300 K, without spin–orbit coupling. The plasma frequency is Drude's, unscreened. All electrons are taken to have one mean free path λ, which isn't calculated. Correlations that make electrons heavier are left out.", "These are the figures of the magnetic order that is given, and can change much with that order.", "The remaining notes are on the crystal's structure and ground state.", "r²SCAN puts the magnetic metals Cr, Fe and Co too low in energy beside many of their compounds, so one that has been made can seem unstable, most of all where that element is among its competing phases.", "r²SCAN can give a metal moments that are too large, or that the real one lacks, and can choose the wrong order."], "structure": {"cell": {"a": 4.93, "c": 23.241}, "sites": [["Sc", "3a", 0, 0, 0], ["Sc", "6c", 0, 0, 0.1425], ["Fe", "3b", 0, 0, 0.5], ["Fe", "6c", 0, 0, 0.3344], ["Co", "18h", 0.1642, 0.8358, 0.2499]], "relaxed_in": "r²SCAN", "starting_structure": "a calculated one from the Alexandria database"}, "values": {"plasma_frequency_eV": 3.23, "rms_fermi_velocity_1e5_m_per_s": 2.83, "resistivity_times_mean_free_path_1e-16_ohm_m2": 16.4, "lowest_plasma_frequency_eV": 2.73, "highest_plasma_frequency_eV": 3.46, "resistivity_times_mean_free_path_along_best_axis_1e-16_ohm_m2": 14.9, "resistivity_times_mean_free_path_along_worst_axis_1e-16_ohm_m2": 20.5, "spin_polarisation_of_current_percent": 42}, "ground_state": {"method": "r²SCAN", "program": "dft", "energy_above_hull_meV_per_atom": 41, "magnetic_order": "ferromagnetic"}, "notes_on_the_results": {"notes": ["The plasma frequency is 3.46 eV in the ab plane and 2.73 along c, with a root mean square of 3.23.", "The resistivity times λ is 14.9 × 10⁻¹⁶ Ω m² in the ab plane and 20.5 along c, with a harmonic mean of 16.4.", "The mean plasma frequency is 2.72 eV for the majority spin and 1.74 eV for the minority spin, which add in squares. In these sums the two spins have 0.15 and 0.53 states per eV and atom, with root-mean-square velocities of 5.08 and 1.73 × 10⁵ m/s. With one relaxation time, the current's spin polarisation is 42%, in favour of the majority spin."]}, "run_times": {"this_property": ["r²SCAN single point with band energies, 5 runs (12 atoms, 500 k-points, spin-polarised): from 13 s (bands at 58 k-points) to 50 s (bands at 320 k-points) on 16 vCPUs (AMD EPYC), summing to 2.8 min.", "BoltzTraP2, band interpolation and Boltzmann transport, 3 runs (12 atoms, 16 bands): from 7 s (58 irreducible k-points) to 10 s (396 irreducible k-points) on 4 vCPUs (Intel Xeon), summing to 25 s.", "Together these used 46 vCPU-minutes."]}}